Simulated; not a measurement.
{"film": "amorphous In–Ga oxide (In:Ga = 3:1)", "defect": "two H in an oxygen vacancy", "method": "Plane-wave PAW DFT in VASP 6.6.1, with the potentials In_d, Ga_d_GW, Zn, O and H, at 450 eV, in a periodic amorphous cell of about 72 metal atoms, made self-consistent at the one k-point (¼, ¼, ¼). Each run begins with a rough one in PBEsol, which in a charged cell gives a BRMIX warning, as it starts from neutral atoms. Every run is a single point at a structure that r²SCAN relaxed in our DFT code, in a cell that a learned potential had quenched. A defect's structure is a minimum from a search about one site. It needn't be the lowest there, nor its charge the stable one. The cell has one defect for about 100 O, and a uniform background cancels any charge. Its O are matched to the perfect film's by the least movement, which also names any vacant site, and a distance from the defect is from the nearest of that site and its H. r²SCAN and LAK are meta-GGAs, and HSE06 is a screened hybrid. A shift is a core electron's binding energy, as XPS sees it, less its element's mean in the perfect cell. An initial-state shift has no hole, and is that of the depth of r²SCAN's 1s level, for the metals too. A shift with the hole comes from the cost in total energy of taking an electron from one atom's O 1s, In 3d, Ga 2p or Zn 2p shell and out of the cell, while the valence electrons relax, without spin, and the atoms and the other core electrons are held. That cost less the 1s level's depth is set against its mean over eight O, or two atoms of that metal, drawn at random from the perfect cell, and the difference is added to the initial-state shift. A defect's cell is aligned with the perfect one on the levels of the half of the atoms that lie furthest from the defect. The atoms described are any hydroxyl's O, the nearest metal to any H on metal and, where electrons are trapped, the nearby metal or pair of metals whose spheres gain most s electrons in r²SCAN. Beside an H, those must also match the metals that hold the electrons in our DFT code. If that leaves no O or no metal, the most changed one is added, which is that within 4 Å whose 1s level the defect moves most, up or down. In, Ga and Zn count as bonded to O within 2.65, 2.35 and 2.5 Å, and to H within 2.45, 2.2 and 2.25, and H to O within 1.3.", "film's_making": "The film is modelled by 8 cubic, periodic and stoichiometric cells of 180 atoms, with no surface and no hydrogen of their own. A learned potential cooled each from a melt, at 10 K/ps from 1,900 to 700 K, at no pressure. r²SCAN relaxed the cells to zero pressure, though a cube keeps a shear stress of about 1 GPa, and aged them: it put a vacancy (neutral, and +2) or a proton at each O, or a hydride beside each metal atom, relaxed, undid that and relaxed again, and kept any form that was over 0.04 eV lower with no O–O or metal–metal bond. A wider search can still find lower ones. A sputtered or ALD film isn't made so, and its structure may differ.", "known_errors": "An initial-state shift can have the wrong sign beside a defect: in our first 450 or so defects, r²SCAN's hole added 0.4 to 1.0 eV at a hydroxyl, and took 0.3 to 1.0 eV from a metal with trapped electrons, 0.2 ± 0.1 from a hydride's metal and 0.1 ± 0.2 from an O beside a vacancy. Beside a charged defect that was alone, with no free carriers, the shifts would be roughly 0.2 eV higher for each positive charge and lower for each negative one, which can be 100% of them, and that isn't added. The few drawn atoms leave the zero of the shifts with a hole unsure by about 0.04 eV, or 8% of a shift of 0.5 eV. In five defects' cells, a cutoff of 600 eV or four k-points moved r²SCAN's shifts by at most 0.01 eV, or 2% of their mean size. Between gases, such shifts were within about 5% of those of PySCF with all electrons, though each metal had only two or three gases. No larger cell was tried, and no second code has repeated a film.", "lab_check": "Against hydroxyls' measured O 1s shifts in eight crystalline hydroxides and oxyhydroxides, r²SCAN's were 14% (0.16 eV) off on average, mostly too small, which passes our bar of 25%. LAK's and HSE06's were 12% off. In amorphous InGaZnO₄, ZnGa₂O₄ and ZnAl₂O₄, seven separations of O 1s from a metal's line, less the same in that metal's own oxide, were 92% (0.23 eV) off in r²SCAN, which misses that bar, though the sources themselves scatter by 0.1 to 0.3 eV. The shifts of metal–metal bonds in GaSe and InSe had the right sign and were 33% too small, but are too few for a test. No shift at a vacancy or a hydride was checked.", "series": "XPS shifts: pairs of H in oxygen vacancies in amorphous In–Ga oxide (In:Ga = 3:1)", "cell": {"name": "cell 7, site 149", "atoms_with_no_defect": "In54 Ga18 O108", "side_Å": 13.26, "film's_density_g/cm³": 6.51}, "charge": "0", "hydrogen_is": "two H on metals", "metals_about_the_vacant_site_in_the_perfect_film": "In2Ga2", "atoms_within_4_Å_of_the_defect_or_described_below,_by_their_numbers_in_this_cell,_xyz_in_Å": "the vacant site: -1.79 -0.65 -0.26; H 179: 0.00 0.00 0.00; H 180: -2.16 -0.78 -0.23; Ga 62: 0.42 -0.36 -1.42; Ga 67: -2.80 -2.19 -0.12; O 148: 0.19 1.79 1.39; In 0: -1.78 0.99 1.36; O 140: 0.50 -2.25 0.93; O 127: -2.32 1.82 -0.45; In 43: -2.89 0.73 -2.14; O 85: -0.87 0.01 -2.66; O 88: -3.97 0.09 1.50; O 90: -1.95 -3.39 -1.20; O 128: 2.08 0.40 -1.81; O 115: -4.63 -2.24 -0.41; O 118: -3.02 -3.03 1.53; O 159: 0.83 -2.25 -1.79; Ga 71: 0.12 -1.58 2.57; O 96: -1.48 -0.57 2.75; O 100: -3.80 -0.94 -2.96; In 17: 2.35 -2.39 -0.23; In 38: -3.56 -1.48 2.91; Ga 65: -5.33 0.70 0.38; In 5: 1.61 1.34 2.89; O 102: -4.96 1.23 -1.36; Ga 63: -4.98 -2.18 -2.22; In 28: 0.87 3.59 0.64; In 23: -0.08 -4.06 -0.49; In 8: 3.50 1.52 -0.69; O 103: 3.35 1.45 1.34; O 75: 1.48 -0.70 3.56", "atoms": [{"line": "O 1s of atom 140", "is": "the most changed O within 4 Å", "neighbours_(and_how_many_O_each_metal_has)": "Ga at 1.81 Å (4 O), In at 2.19 Å (5 O), In at 2.37 Å (7 O)", "from_the_defect_Å": 2.48, "in_the_perfect_film": "Ga at 1.85 Å (4 O), Ga at 2.03 Å (5 O), In at 2.18 Å (6 O)", "moved_from_there_Å": 0.71, "initial-state_shift_in_r²SCAN_eV": -0.49, "of_which_the_change_from_the_perfect_film_eV": -0.64, "shift_with_the_hole_eV": {"r²SCAN": -0.57, "LAK": -0.55, "HSE06": -0.6}}, {"line": "Ga 2p of atom 62", "is": "the nearest metal to an H on metal", "neighbours": "O at 1.83, 1.87 and 1.96 Å; H at 1.53 Å; nearest metal In at 3.04 Å", "from_the_defect_Å": 1.53, "in_the_perfect_film": "O at 1.86, 1.98, 1.98, 1.98 and 2.03 Å; nearest metal In at 2.83 Å", "moved_from_there_Å": 0.66, "initial-state_shift_in_r²SCAN_eV": -0.19, "of_which_the_change_from_the_perfect_film_eV": -0.45, "shift_with_the_hole_eV": {"r²SCAN": -0.34, "LAK": -0.37, "HSE06": -0.37}}, {"line": "Ga 2p of atom 67", "is": "the nearest metal to an H on metal", "neighbours": "O at 1.82, 1.86 and 1.87 Å; H at 1.55 Å; nearest metal Ga at 3.03 Å", "from_the_defect_Å": 1.55, "in_the_perfect_film": "O at 1.81, 1.84, 1.85 and 1.86 Å; nearest metal Ga at 3.05 Å", "moved_from_there_Å": 0.06, "initial-state_shift_in_r²SCAN_eV": -0.02, "of_which_the_change_from_the_perfect_film_eV": 0.09, "shift_with_the_hole_eV": {"r²SCAN": -0.13, "LAK": -0.13, "HSE06": -0.16}}], "other_atoms_within_4_Å": {"columns": "the atom (and its neighbours), its distance from the defect in Å, its initial-state shift in r²SCAN, and the change in that from the perfect film, in eV", "rows": ["O 148 (In3) 2.28 -0.08 -0.14", "In 0 (5 O and 2 H, was 6 O) 2.31 0.16 0.39", "O 127 (In3) 2.53 0.04 0.32", "In 43 (5 O, was 6 O) 2.55 0.20 0.28", "O 85 (In2Ga) 2.65 -0.12 0.19", "O 88 (In3Ga) 2.66 0.00 0.03", "O 90 (In2Ga) 2.78 -0.05 0.04", "O 128 (In2Ga, was In3Ga) 2.79 -0.15 -0.11", "O 115 (InGa2) 2.88 0.01 -0.08", "O 118 (In3Ga) 2.99 0.23 0.01", "O 159 (In2Ga2) 2.99 0.27 0.02", "Ga 71 (4 O) 3.02 0.02 -0.25", "O 96 (In3Ga) 3.03 0.55 0.19", "O 100 (In2Ga) 3.19 -0.05 0.08", "In 17 (5 O, was 6 O) 3.36 0.40 0.25", "In 38 (6 O) 3.51 -0.32 0.06", "Ga 65 (4 O) 3.56 0.10 0.17", "In 5 (6 O) 3.57 0.31 0.01", "O 102 (In2Ga) 3.64 0.12 0.19", "Ga 63 (4 O) 3.73 -0.33 -0.03", "In 28 (5 O) 3.75 0.34 -0.05", "In 23 (7 O, was 6 O) 3.82 0.12 0.06", "In 8 (5 O, was 4 O) 3.88 0.20 0.00", "O 103 (In4) 3.89 0.26 0.01", "O 75 (In3Ga) 3.91 0.42 0.04"]}, "initial-state_shifts_in_r²SCAN_of_the_cell's_107_O": {"mean_change_from_the_perfect_film_of_the_15_within_4_Å_eV": 0.01, "greatest_eV": {"here": 0.88, "at_the_same_sites_in_the_perfect_film": 0.94}, "number_over_+0.8_eV": {"here": 2, "at_the_same_sites_in_the_perfect_film": 2}}, "mean_seconds_for_one_hole_on_16_vCPUs,_with_the_last_two_starting_from_r²SCAN's_orbitals": {"the start in PBEsol": 265, "r²SCAN": 402, "LAK": 711, "HSE06": 2550}, "run_times": ["r²SCAN ground state, with core levels and field gradients, in VASP, 2 runs (180 to 181 atoms): 606 to 654 s each on 16 vCPUs (Intel Xeon).", "single points with a core hole in r²SCAN, then LAK, then HSE06, in VASP, 3 runs (181 atoms): 3,392 to 4,387 s each on 16 vCPUs (AMD EPYC, Intel Xeon).", "LAK ground state, with core levels and field gradients, in VASP (181 atoms): 656 s on 16 vCPUs (AMD EPYC).", "HSE06 ground state, with core levels and field gradients, in VASP (181 atoms): 3,169 s on 16 vCPUs (Intel Xeon)."]}